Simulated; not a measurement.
{"formula": "Sr3Ga2P4", "space_group": "C2/c", "property": "Seebeck coefficient against doping and temperature", "of": {"carriers": "holes"}, "method": {"name": "Boltzmann equation at a constant relaxation time, on r²SCAN's bands with spin–orbit coupling", "program": "The DFT code and BoltzTraP2 26.3.1"}, "notes": ["BoltzTraP2 interpolated the bands from 374 k-points that symmetry leaves distinct, and misses further points near the edges by about 2 meV.", "Each mass is that of one parabolic band with as many holes and the same conductivity or Seebeck coefficient.", "The values without an axis are for grains of all orientations side by side. In so low a symmetry the axes are the conductivity's principal ones, which are found anew at each doping and temperature.", "While one sign of carrier conducts, the coefficient depends on how the relaxation time changes with energy, and not on its length. The second set of values has scattering in proportion to the density of states, which in doped crystals missed measurements by more, nearly always falling short, and sometimes had the wrong sign.", "The highest power factor is sought among the dopings of 10¹⁷ to 10²¹ per cm³ that give the coefficient the carriers' own sign, and leave the Fermi level within 0.5 eV of the gap.", "Doping only moves the Fermi level in the static crystal's bands, which is crude at 10²¹ per cm³. Phonon drag and polarons are left out, and whether the crystal can be so doped or so heated isn't calculated.", "The remaining notes are on the crystal's structure and ground state.", "The gap in r²SCAN is typically 20 to 30% too narrow, by our tests."], "caution": "Some of these results are doubtful; see the notes after them.", "values": {"net_doping_per_cm3": [1e+18, 1e+19, 1e+20, 1e+21], "seebeck_coefficient_microvolt_per_K": {"300 K": [403, 214, 75, 28], "600 K": [504, 310, 140, 56], "900 K": [572, 376, 195, 83]}, "seebeck_coefficient_with_scattering_by_density_of_states_microvolt_per_K": {"300 K": [342, 157, 31, -20], "600 K": [435, 241, 73, -19], "900 K": [493, 296, 114, -10]}, "seebeck_coefficient_by_axis_microvolt_per_K": {"best conducting": {"300 K": [400, 211, 70, 25], "600 K": [498, 302, 131, 47], "900 K": [561, 365, 183, 69]}, "second": {"300 K": [411, 222, 83, 37], "600 K": [518, 323, 152, 71], "900 K": [587, 391, 209, 102]}, "third": {"300 K": [406, 218, 81, 24], "600 K": [515, 320, 153, 61], "900 K": [590, 394, 215, 95]}}, "conductivity_over_relaxation_time_1e18_per_ohm_m_s": {"300 K": [0.063, 0.61, 4.9, 24], "600 K": [0.052, 0.51, 4.4, 23], "900 K": [0.042, 0.42, 3.7, 22]}, "conductivity_over_relaxation_time_by_axis_1e18_per_ohm_m_s": {"best conducting": {"300 K": [0.13, 1.2, 9.2, 37], "600 K": [0.099, 0.97, 8.0, 36], "900 K": [0.077, 0.76, 6.6, 33]}, "second": {"300 K": [0.033, 0.33, 2.9, 18], "600 K": [0.03, 0.29, 2.7, 17], "900 K": [0.026, 0.26, 2.4, 16]}, "third": {"300 K": [0.031, 0.31, 2.6, 17], "600 K": [0.027, 0.27, 2.4, 16], "900 K": [0.024, 0.23, 2.2, 16]}}, "undoped_seebeck_coefficient_microvolt_per_K": {"900 K": 238}, "undoped_seebeck_coefficient_with_scattering_by_density_of_states_microvolt_per_K": {"900 K": 654}, "undoped_seebeck_coefficient_by_axis_microvolt_per_K": {"best conducting": {"900 K": 512}, "second": {"900 K": -85}, "third": {"900 K": 21}}, "undoped_conductivity_over_relaxation_time_1e18_per_ohm_m_s": {"900 K": 0.001}, "undoped_conductivity_over_relaxation_time_by_axis_1e18_per_ohm_m_s": {"best conducting": {"900 K": 0.0015}, "second": {"900 K": 0.00083}, "third": {"900 K": 0.00068}}, "undoped_carriers_of_each_sign_per_cm3": {"900 K": 1.6e+16}, "fermi_level_below_the_valence_band_top_eV": {"300 K": [-0.06, 0.01, 0.13, 0.41], "600 K": [-0.18, -0.05, 0.1, 0.39], "900 K": [-0.33, -0.14, 0.06, 0.36]}, "conductivity_mass_in_electron_masses": {"300 K": [0.45, 0.46, 0.57, 1.2], "600 K": [0.54, 0.55, 0.64, 1.2], "900 K": [0.67, 0.68, 0.76, 1.3]}, "seebeck_mass_in_electron_masses": {"300 K": [0.5, 0.5, 0.56, 0.92], "600 K": [0.54, 0.55, 0.59, 0.95], "900 K": [0.61, 0.62, 0.66, 0.97]}, "highest_power_factor_over_relaxation_time_1e10_W_per_m_K2_s": {"300 K": 3.2, "600 K": 8.5, "900 K": 16}, "doping_at_that_power_factor_per_cm3": {"300 K": 3e+19, "600 K": 1e+20, "900 K": 3e+20}, "seebeck_coefficient_at_that_power_factor_microvolt_per_K": {"300 K": 138, "600 K": 140, "900 K": 128}, "gap_of_these_bands_eV": 1.42}, "structure": {"cell": {"a": 13.201, "b": 10.219, "c": 6.661, "beta": 90.41}, "sites": [["Sr", "4e", 0, 0.1003, 0.25], ["Sr", "8f", 0.1235, 0.3712, 0.5393], ["Ga", "8f", 0.2037, 0.1205, 0.9174], ["P", "8f", 0.1194, 0.3231, 0.0224], ["P", "8f", 0.1581, 0.0817, 0.5757]], "relaxed_in": "r²SCAN", "starting_structure": "a calculated one from the Materials Project"}, "ground_state": {"method": "r²SCAN", "program": "dft", "energy_above_hull_meV_per_atom": 0, "magnetic_order": "none"}, "notes_on_the_results": {"notes": ["The bands have a gap of 1.42 eV, against a gap of 1.43 eV without spin–orbit coupling.", "Within 0.3 eV of their top, the valence bands have maxima at Γ (one valley).", "The undoped values hang on the gap, and the coefficient above all on the assumption that electrons and holes have the same relaxation time. At 900 K they hold only for a perfect crystal, since a real one's defects can outnumber so few carriers. At 300 and 600 K the gap is too wide for the sums to give them.", "The remaining notes are on the crystal's structure and ground state.", "Learned potentials relaxed some other structures of this formula and put them higher, and DFT didn't calculate them, so one may still be lower."], "on_the_method": {"known_error": "In our only tests with gaps over 1 eV in r²SCAN, on three oxides and TiCoSb, whose gaps reach 2.2 eV, it fell short of all 14 measured coefficients, typically by a third."}}, "run_times": {"this_property": ["r²SCAN+SOC single point with band energies, 3 runs (18 atoms, 24 k-points): from 37 s (bands at 30 k-points) to 2.5 min (bands at 206 k-points) on 16 vCPUs (AMD EPYC), summing to 5.0 min.", "BoltzTraP2, band interpolation and Boltzmann transport (18 atoms, 13 bands, 374 irreducible k-points): 4 s on 4 vCPUs (AMD EPYC).", "BoltzTraP2, band interpolation and search for valleys (18 atoms, 13 bands, 374 irreducible k-points): 3 s on 4 vCPUs (AMD EPYC).", "Together these used 81 vCPU-minutes."]}}